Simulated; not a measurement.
{"formula": "Sr2MgRhO6", "space_group": "I4/m", "property": "band gap and magnetic moments under pressure", "method": {"name": "r²SCAN, from cells of slightly less and more volume with the shape and atoms relaxed, at 0 K", "program": "dft", "known_error": "In our tests of r²SCAN on nine mostly stiff crystals without moments, the gap's dE/d ln V was on average 1.0 eV from the measured one and its dE/dP 7 meV per GPa, though a soft crystal's error per GPa can be many times that, and those tests say nothing of a magnet's slopes."}, "notes": ["The remaining notes are on the crystal's structure and ground state.", "r²SCAN can choose the wrong magnetic order, or give one to a crystal that really has none."], "caution": "The crystal's structure or ground state is in some doubt; see the notes after the results.", "structure": {"cell": {"a": 5.534, "c": 7.923}, "sites": [["Sr", "4d", 0, 0.5, 0.25], ["Mg", "2a", 0, 0, 0], ["Rh", "2b", 0, 0, 0.5], ["O", "4e", 0, 0, 0.2576], ["O", "8h", 0.2241, 0.2914, 0]], "relaxed_in": "r²SCAN", "starting_structure": "a calculated one from the Open Quantum Materials Database"}, "values": {"gap_slope_with_pressure_meV_per_GPa": null, "gap_slope_with_log_volume_eV": null, "least_direct_gap_slope_with_log_volume_eV": null, "log_moment_slope_with_log_volume": null, "hydrostatic_bulk_modulus_GPa": null}, "ground_state": {"method": "r²SCAN", "program": "dft", "energy_above_hull_meV_per_atom": 0, "band_gap_eV": 0.29, "magnetic_order": "antiferromagnetic", "kind_of_order_is_decided_in_this_method": false}, "notes_on_the_results": {"notes": ["Under pressure the cell's shape doesn't follow smoothly, so the numbers that follow may be far off, and don't count as results. With 1% less and more volume (steps of 0.01 in ln V), and the shape and atoms relaxed, in the same magnetic order, the pressure changes by +1.44 and −1.38 GPa, which is a bulk modulus of 141 GPa. Each 1% of volume changes a by 0.32% and c by 0.36%. The r²SCAN gap changes by −1 meV when squeezed and by −1 meV when stretched, so dE/d ln V is 0.04 eV and dE/dP is −0.3 meV per GPa. The gap stays direct, so the least direct gap has nearly the same slope. The integral of the spin density's size, which is 0.28 μB per atom, changes by −0.23% when squeezed and by +0.23% when stretched, so d ln m/d ln V is 0.23.", "The remaining notes are on the crystal's structure and ground state.", "The crystal's relaxation began in space group R-3 with 10 atoms in the primitive cell, and didn't keep that symmetry, though it ended within 0.03 Å of some that it had lacked.", "The magnetic order is undecided, since the states that were compared may fill their orbitals differently.", "Without a U, the gap in r²SCAN of a compound with moments on an open d shell can be several times too narrow.", "The ground state leaves out spin–orbit coupling, which is strong on Rh, and can change or remove the moments, and with them the order and any gap."]}, "run_times": {"this_property": ["r²SCAN relaxation in a fixed cell, 11 runs (20 atoms, 150 k-points, spin-polarised): from 40 s (1 step) to 69 s (5 steps) on 16 vCPUs (Intel Xeon), summing to 9.4 min.", "r²SCAN single point with band energies, 2 runs (20 atoms, 150 k-points, bands at 275 k-points, spin-polarised): 48 to 73 s each on 16 vCPUs (Intel Xeon).", "Together these used 3.0 vCPU-hours."]}}